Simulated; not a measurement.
{"material": "amorphous Ge₄₉In₁₄Se₃₇", "family": "infrared chalcogenide glasses", "design": {"base": "Ge", "second": "Se", "second_percent": 37, "third": "In", "third_percent": 14, "fourth": null, "fourth_percent": 0}, "nominal_atomic_percent": {"Ge": 49.0, "In": 14.0, "Se": 37.0}, "method": "One cell of this glass, which learned potentials quenched from the melt and DFT then relaxed. One cell's values scatter about the glass's. The melts were cooled under a load, which was chosen to bring six trial glasses near their measured densities. So fast a quench leaves more disorder than a real glass has, and the composition may really crystallise or unmix. VASP then calculated the cells in r²SCAN+rVV10 at one k-point, without spin. A cell counts as relaxed if no force is over 0.15 eV/Å. A learned potential proposes how the ions follow a strain or a field, and directions in which it slides are pinned. That can leave one cell's modulus a fifth too high. The moduli are Voigt's averages, an upper bound. Neighbours are counted within 0.4 Å of the sum of their covalent radii but not across four-membered rings, and their means are over the atoms. The mean bond length averages each kind of bond's median. The formation energy is from the elements' crystals and molecules, whose runs had their own cutoff and k-meshes, with no correction. The electrons' responses are plain r²SCAN's. The spectrum is of independent electrons on a finer mesh, with the empty bands raised by HSE06's shift. Tauc's line is fitted where α is 100,000 to 400,000 per cm. The index is at 1550 nm, from that spectrum alone. The index leaves out the defects' absorption, below the Tauc gap or under 0.25 eV in r²SCAN. A nearly gapless cell's index can be a fifth from the others'.", "check_against_measurements": {"summary": "Against measurements on chalcogenide films and glasses, this method's mean error, and its root-mean-square error in a change, were: density 3% low and 4% (32 cases, and 1 with no value); Young's modulus 14% low and 20% (32 cases); index 7% high and 11% (18 cases); dielectric constant κ 4% high and 24% (8 cases, and 2 with no value); Tauc gap 22% low and 29% (27 cases). Over amorphous materials of all sorts, they were 1% high and 2% for 50 bond lengths, and 1% high and 13% for 53 coordination numbers. Between like materials the Tauc gap did no better than predicting no change. There were too few cases to judge dielectric constant κ. No formation energy or thermal conductivity was compared.", "properties": {"density": {"bar": "met", "least_change_taken_as_resolved": "10%"}, "Young's modulus": {"bar": "missed, with an error in a change of 20%, against a bar of 13% and 44% for predicting no change", "least_change_taken_as_resolved": "22%"}, "refractive index": {"bar": "missed, with an error in a change of 11%, against a bar of 3.5% and 22% for predicting no change", "least_change_taken_as_resolved": "13%"}, "mean bond length": {"bar": "missed, with an error in a change of 2.7% among films, against a bar of 2% and 22% for predicting no change", "least_change_taken_as_resolved": "4%"}, "mean coordination number": {"bar": "missed, with an error in a change of 13% (15% among films), against a bar of 10% and 69% for predicting no change", "least_change_taken_as_resolved": "17%"}}, "failed": {"Tauc gap, between like materials": "an error in a change of 29%, against a bar of 9% and 24% for predicting no change"}}, "atoms_in_the_cell": {"Ge": 49, "In": 14, "Se": 37}, "density_g_per_cm3": 5.161, "youngs_modulus_gpa": 44.966, "mean_coordination": 3.3, "mean_bond_length_angstrom": 2.532, "formation_energy_ev_per_atom": -0.131, "static_dielectric_constant": 22.489, "refractive_index": 4.056, "tauc_gap_ev": 0.613, "bulk_modulus_gpa": 33.133, "shear_modulus_gpa": 17.65, "electronic_dielectric_constant": 13.434, "hse06_gap_between_levels_at_gamma_ev": 1.108, "failures": [], "structure_from_the_learned_potential": {"cubic_cell_side_angstrom": 13.806, "positions_angstrom": {"Ge": [[13.316, 13.198, 3.228], [7.138, 1.533, 1.079], [9.429, 6.557, 11.541], [7.527, 4.791, 8.703], [10.448, 7.901, 13.29], [2.47, 3.68, 5.022], [7.17, 9.652, 9.24], [9.163, 4.932, 5.802], [11.793, 9.481, 12.036], [5.952, 5.552, 10.425], [0.119, 13.371, 10.949], [9.067, 8.094, 9.565], [9.832, 13.236, 7.857], [4.647, 2.099, 1.409], [2.84, 5.761, 0.159], [3.845, 4.34, 10.129], [7.336, 5.589, 12.484], [6.636, 9.949, 6.729], [1.837, 5.996, 2.411], [4.557, 7.465, 0.524], [10.92, 9.698, 9.732], [1.31, 13.047, 13.201], [0.941, 11.924, 8.988], [0.185, 4.729, 8.557], [3.567, 13.401, 4.533], [1.11, 13.463, 5.19], [13.421, 12.461, 6.948], [12.46, 6.394, 5.008], [11.483, 12.979, 11.485], [9.16, 5.613, 3.422], [7.452, 3.347, 6.693], [7.994, 1.119, 7.703], [1.95, 5.905, 9.973], [8.519, 6.71, 7.544], [8.582, 13.515, 13.626], [4.71, 4.048, 13.6], [3.026, 7.797, 8.815], [1.252, 9.468, 9.462], [9.866, 11.912, 9.927], [1.337, 6.727, 12.24], [6.863, 6.763, 0.796], [11.206, 4.816, 11.018], [0.479, 9.072, 11.832], [12.791, 8.629, 8.566], [6.229, 2.156, 4.88], [5.432, 7.849, 9.554], [4.018, 1.977, 3.822], [3.54, 0.062, 0.419], [8.684, 8.45, 1.081]], "In": [[2.589, 7.654, 6.172], [3.774, 10.92, 11.014], [7.988, 12.908, 4.148], [8.52, 2.044, 11.111], [1.295, 2.745, 13.174], [12.082, 6.572, 1.019], [10.037, 12.996, 2.006], [6.619, 8.691, 3.968], [11.82, 10.887, 5.615], [5.547, 10.669, 0.451], [2.021, 1.615, 8.268], [12.265, 3.291, 3.855], [1.357, 10.377, 2.612], [4.09, 11.241, 6.345]], "Se": [[0.953, 3.734, 2.904], [0.714, 1.94, 5.927], [6.906, 5.356, 2.719], [3.953, 2.592, 11.77], [10.732, 4.425, 1.985], [1.758, 10.062, 5.596], [11.671, 8.377, 6.38], [11.398, 4.165, 6.205], [5.273, 8.739, 12.38], [3.071, 12.959, 8.503], [6.735, 0.907, 9.715], [3.567, 6.36, 4.032], [5.222, 12.821, 12.83], [8.069, 3.405, 13.314], [3.62, 12.378, 2.349], [9.582, 3.608, 9.306], [1.756, 10.613, 13.266], [7.793, 11.255, 10.958], [11.921, 11.163, 2.988], [4.14, 9.186, 2.115], [9.7, 7.952, 3.253], [11.433, 0.789, 3.856], [0.64, 5.847, 6.332], [3.935, 3.317, 7.96], [13.352, 5.258, 12.888], [7.825, 10.586, 1.758], [0.092, 7.609, 2.657], [10.54, 1.12, 12.573], [12.149, 6.261, 9.147], [9.353, 11.551, 6.247], [8.101, 2.04, 3.319], [6.149, 7.457, 7.049], [11.653, 11.475, 13.32], [6.375, 0.041, 6.201], [11.962, 0.435, 7.731], [13.58, 0.249, 1.0], [0.377, 1.845, 10.304]]}}, "structure_relaxed_by_dft": {"cubic_cell_side_angstrom": 13.755, "positions_angstrom": {"Ge": [[13.364, 12.84, 3.042], [6.949, 1.498, 0.98], [9.317, 6.564, 11.457], [7.492, 5.081, 8.365], [10.388, 7.768, 13.27], [2.428, 3.778, 5.002], [7.117, 9.558, 9.108], [9.483, 4.892, 5.905], [11.62, 9.455, 12.069], [5.938, 5.623, 10.227], [13.734, 13.331, 10.961], [9.03, 7.97, 9.375], [9.804, 13.134, 7.783], [4.437, 1.883, 1.42], [2.768, 5.757, 0.142], [3.87, 4.341, 10.098], [7.202, 5.667, 12.396], [6.395, 10.011, 6.668], [1.771, 6.003, 2.386], [4.457, 7.489, 0.562], [10.773, 9.637, 9.756], [1.37, 13.229, 13.103], [0.786, 11.92, 9.023], [0.266, 4.727, 8.529], [3.699, 13.538, 4.809], [1.16, 13.303, 5.014], [13.421, 12.332, 6.826], [12.628, 6.264, 4.991], [11.316, 12.969, 11.439], [9.191, 5.411, 3.483], [7.644, 3.349, 6.598], [8.054, 1.152, 7.681], [1.96, 5.9, 9.998], [8.549, 7.012, 7.082], [8.566, 13.46, 13.554], [4.585, 3.925, 13.639], [2.811, 7.932, 8.879], [1.052, 9.483, 9.58], [9.742, 11.869, 9.879], [1.218, 6.664, 12.226], [6.746, 6.683, 0.896], [11.09, 4.82, 10.983], [0.313, 9.022, 11.915], [12.658, 8.599, 8.554], [6.296, 2.21, 4.836], [5.254, 7.928, 9.423], [4.033, 2.119, 3.856], [3.478, 13.287, 1.087], [8.651, 8.276, 1.125]], "In": [[2.828, 7.79, 6.181], [3.912, 10.895, 10.942], [7.804, 12.645, 4.043], [8.475, 2.257, 11.002], [1.335, 2.567, 13.133], [12.084, 6.509, 1.076], [9.958, 13.053, 2.112], [6.618, 8.619, 3.949], [11.732, 10.765, 5.552], [5.685, 10.596, 0.38], [1.898, 1.655, 8.3], [12.26, 3.045, 3.739], [1.685, 10.797, 2.343], [3.984, 11.395, 6.596]], "Se": [[0.958, 3.685, 2.837], [0.796, 1.834, 5.859], [6.911, 5.207, 2.772], [3.962, 2.541, 11.677], [10.74, 4.312, 1.941], [1.898, 10.118, 5.407], [11.625, 8.241, 6.355], [11.689, 3.979, 6.136], [5.354, 8.62, 12.365], [2.96, 12.971, 8.777], [6.742, 0.966, 9.671], [3.547, 6.246, 3.933], [5.039, 12.776, 12.955], [7.957, 3.473, 13.261], [4.974, 12.295, 3.165], [9.506, 3.818, 9.153], [1.652, 10.646, 13.117], [7.551, 11.289, 10.745], [11.776, 10.92, 2.93], [4.11, 9.304, 2.095], [9.68, 7.774, 3.268], [11.466, 0.558, 3.968], [0.824, 5.976, 6.43], [3.876, 3.305, 7.93], [13.275, 5.07, 12.888], [7.988, 10.51, 1.61], [0.169, 7.759, 2.554], [10.445, 1.218, 12.485], [12.156, 6.247, 9.142], [9.252, 11.338, 6.302], [8.019, 1.932, 3.141], [5.552, 7.61, 6.818], [11.398, 11.462, 13.296], [6.488, 0.096, 6.16], [11.934, 0.375, 7.599], [13.384, 0.249, 0.956], [0.189, 1.879, 10.277]]}}, "run_times": ["melt and quench on a learned NEP in LAMMPS, and an anneal on PET-MAD-S 1.6, 6 runs (100 atoms): 802 to 898 s each on 4 vCPUs (Intel Xeon).", "r²SCAN+rVV10 relaxation in VASP, 6 runs (100 atoms): 557 to 2,089 s each on 16 vCPUs (AMD EPYC).", "r²SCAN response to a field in VASP, 3 runs (100 atoms): 1,147 to 3,859 s each on 16 vCPUs (AMD EPYC, Intel Xeon).", "r²SCAN+rVV10 force constants in VASP, 3 runs (100 atoms): 408 to 1,097 s each on 16 vCPUs (AMD EPYC, Intel Xeon).", "r²SCAN+rVV10 elastic constants in VASP, 6 runs (100 atoms): 506 to 2,665 s each on 16 vCPUs (AMD EPYC, Intel Xeon).", "HSE06 levels in VASP, 4 runs (100 atoms): 134 to 268 s each on 16 vCPUs (AMD EPYC, Intel Xeon).", "r²SCAN optical spectrum in VASP, 4 runs (100 atoms): 305 to 559 s each on 16 vCPUs (AMD EPYC, Intel Xeon).", "r²SCAN response to a field in VASP, with no result: 12,555 s on 16 vCPUs (AMD EPYC)."]}